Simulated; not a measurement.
{"formula": "Zr5MnRu4", "space_group": "P4/mmm", "property": "magnetic moments under pressure", "method": {"name": "r²SCAN, from cells of slightly less and more volume with the shape and atoms relaxed, at 0 K", "program": "dft", "known_error": "In our tests of r²SCAN on three strongly magnetic metals, the net moment's fall with pressure was within 12% of the measured one in two of them, but three times too small in YFe₂, and in 29 crystals whose d ln m/d ln V was 1 or more, another meta-GGA found no magnetic order in half, and typically differed by a factor of two in the rest."}, "notes": ["The remaining notes are on the crystal's structure and ground state.", "r²SCAN can give a metal moments that are too large, or that the real one lacks, and can choose the wrong order."], "caution": "Some of these results are doubtful; see the notes after them.", "values": {"log_moment_slope_with_log_volume": 2.9, "hydrostatic_bulk_modulus_GPa": 128}, "structure": {"cell": {"a": 3.246, "c": 16.673}, "sites": [["Zr", "1a", 0, 0, 0], ["Zr", "2g", 0, 0, 0.1969], ["Zr", "2g", 0, 0, 0.3934], ["Mn", "1d", 0.5, 0.5, 0.5], ["Ru", "2h", 0.5, 0.5, 0.0982], ["Ru", "2h", 0.5, 0.5, 0.294]], "relaxed_in": "r²SCAN", "starting_structure": "a calculated one from the Alexandria database"}, "ground_state": {"method": "r²SCAN", "program": "dft", "energy_above_hull_meV_per_atom": 32, "magnetic_order": "ferromagnetic", "kind_of_order_is_decided_in_this_method": false}, "notes_on_the_results": {"notes": ["With 2% less and more volume (steps of 0.02 in ln V), and the shape and atoms relaxed, in the same magnetic order, the pressure changes by +2.35 and −2.77 GPa, which is a bulk modulus of 128 GPa. Each 1% of volume changes a by 0.17% and c by 0.66%.", "The integral of the spin density's size, which is 0.52 μB per atom, changes by −7.19% when squeezed and by +4.39% when stretched, so d ln m/d ln V is 2.90. The net moment changes by −0.397 and +0.218 μB per formula unit.", "Its elastic constants didn't settle whether the structure is mechanically stable, and these results are for it with its symmetry kept.", "The remaining notes are on the crystal's structure and ground state.", "The magnetic order is undecided, since the lowest states are too close to rank with confidence."]}, "run_times": {"this_property": ["r²SCAN relaxation in a fixed cell, 7 runs (10 atoms, 484 k-points, spin-polarised): from 16 s (1 step) to 41 s (4 steps) on 16 vCPUs (AMD EPYC), summing to 3.5 min."]}}